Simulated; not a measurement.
{"formula": "CaMn4O8", "space_group": "R-3m", "property": "orbital make-up of the electronic states", "method": {"name": "r²SCAN+U (U = 1.7 eV on Mn), with Löwdin's projections of the states", "program": "our DFT code", "known_error": "In our tests on eleven compounds of Cr to Ni, VASP's U, which acts on other orbitals than our DFT code's, gave the d states 1 to 9 points more of the valence edge, in one made the lowest empty state another band's, and moved the d states' centre up by up to 0.4 eV and the anion's p down by up to 0.6 in the five where those were compared, while another choice of orbitals often changes a share by 10 to 60% of itself."}, "notes": ["Our DFT code projects the states on free atoms' orbitals, made orthogonal by Löwdin's method, and our own script averages over energy, so counts and shares are approximate.", "A shell's centre is the mean energy of the middle 80% of its filled states, over all its element's atoms, and its marks are the means around their 10% and 90% points. Its count includes its share of the bonds, so a formally empty shell has one too.", "What a shell has below the lowest energy that is counted, as in the 2s bands of N, O and F, is left out, so its count can be short.", "Energies are from the Fermi level, and states are counted down to −12 eV. A shell may have gaps between its marks, so its centre is a mean and needn't be a level. Weight in a distant band can pull a mark far out, and the centre too.", "The U lowers the filled states of the shell that it acts on and raises the empty ones, so these figures depend on its size.", "Densities of states are of both spins, and are converged to about 5%, except beside narrow peaks and in dips. Those at the Fermi level are averaged over about 0.1 eV, so beside a steep edge they take in its tail.", "The rest of the states lies in shells that aren't named, such as most elements' outer s, or in no orbital, as between the atoms. Most metals' empty p shells aren't projected on, so their neighbours' counts and shares take in part of that weight.", "The empty d shell of Ca is projected on for the shares, and not for the counts.", "The d shell of Ca is wide enough to take in part of the neighbours' states, so its weight at the Fermi level can be too high.", "The remaining notes are on the crystal's structure and ground state.", "r²SCAN+U can choose the wrong magnetic order, or give one to a crystal that really has none."], "caution": "The crystal's structure or ground state is in some doubt; see the notes after the results.", "values": {"filled_shells": {"Mn 3d": {"electrons_per_atom": 4.9, "centre_eV": -5.19, "lower_mark_eV": -7.6, "upper_mark_eV": -1.9}, "O 2p": {"electrons_per_atom": 5.0, "centre_eV": -4.87, "lower_mark_eV": -7.1, "upper_mark_eV": -2.9}}, "states_at_the_fermi_level_per_eV_per_atom": 0.17, "mean_states_per_eV_per_atom_in_ranges_from_the_fermi_level": {"−1.5 to 0 eV": 0.1, "−0.3 to 0 eV": 0.22, "0 to 0.3 eV": 0.36, "0 to 1.5 eV": 0.62}, "shares_at_the_fermi_level_percent": {"Mn 3d": 54, "O 2p": 39, "Ca 3d": 1, "the rest": 6}, "states_at_the_fermi_level_per_eV_per_atom_of_its_element": {"Ca 3d": 0.032, "Mn 3d": 0.31, "O 2p": 0.11}}, "structure": {"cell": {"a": 5.855, "c": 16.826}, "sites": [["Ca", "3a", 0, 0, 0], ["Mn", "3b", 0, 0, 0.5], ["Mn", "9d", 0.5, 0, 0.5], ["O", "6c", 0, 0, 0.2247], ["O", "18h", 0.1518, 0.8482, 0.1064]], "relaxed_in": "r²SCAN+U (U = 1.7 eV on Mn)", "starting_structure": "a calculated one from the Alexandria database"}, "ground_state": {"method": "r²SCAN+U", "program": "our DFT code", "energy_above_hull_meV_per_atom": 77, "magnetic_order": "ferrimagnetic", "kind_of_order_is_decided_in_this_method": false}, "notes_on_the_results": {"notes": ["Within 1.5 eV of the Fermi level the density of states, per eV and atom and averaged over about 0.1 eV, is highest (1.54) at +1.45 eV. Unaveraged, it is under 0.002, as in a gap or a very light band, from about −2.08 to −0.83 eV.", "The remaining notes are on the crystal's structure and ground state.", "Another structure of this formula, one from the Materials Project in space group P-1, lies 33 meV per atom below the crystal.", "The magnetic order is undecided, since the lowest states are too close to rank with confidence.", "The electrons with a U may settle in several states, and this is the lowest that a search found in this cell.", "The crystal comes out as a metal with its U, which suits insulators: a U favours moments, and an order of charges or orbitals that would open a gap can be missed."]}, "run_times": {"this_property": ["Our DFT code, r²SCAN+U single point with density of states, 2 runs (13 atoms, 8×8×8 k-mesh, 14×14×14 k-mesh for the density of states, spin-polarised): 58 to 64 s each on 16 vCPUs (AMD EPYC).", "Of these, the runs added for the analysis of the shells (methods run: r²SCAN+U) used 15 vCPU-minutes.", "Of these, the runs added for the analysis of the Fermi level (methods run: r²SCAN+U) used 17 vCPU-minutes.", "A calculation may also rest on runs that weren't added for it."]}}